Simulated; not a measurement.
{"formula": "Y8PtZn2", "space_group": "C2/m", "property": "Bader charges", "method": {"name": "r²SCAN, with Bader's analysis of the density", "program": "our DFT code", "known_error": "In our tests on over 100 crystals, our DFT code's and VASP's mean charges of an element differed by 0.01 e in the median, and by about 0.3 e at most, in perchlorates, where our DFT code's match a calculation with all the electrons."}, "notes": ["Sites are numbered by element in the order of the structure's list, and are given only where an element's atoms differ by 0.05 e or more.", "A Bader charge is not an oxidation state: in a salt it's usually smaller, and in an alloy it also counts how the atoms share the space.", "Our own script averages the atoms' charges, and gives any maximum of the density on a bond between two like atoms of a non-metal or metalloid to those atoms.", "Electrons between the atoms, as in an electride, count as an atom's unless the density has a maximum there.", "The values leave out spin–orbit coupling."], "caution": "The crystal's structure or ground state is in some doubt; see the notes after the results.", "structure": {"cell": {"a": 17.752, "b": 5.105, "c": 6.731, "beta": 103.07}, "sites": [["Y", "4i", 0.0885, 0, 0.4393], ["Y", "4i", 0.1605, 0, 0.9694], ["Y", "4i", 0.2958, 0, 0.6708], ["Y", "4i", 0.4704, 0, 0.2177], ["Pt", "2a", 0, 0, 0], ["Zn", "4i", 0.309, 0, 0.2601]], "relaxed_in": "r²SCAN", "starting_structure": "a calculated one from the Alexandria database"}, "values": {"mean_charges_e": {"Y": 1.05, "Pt": -3.32, "Zn": -2.53}, "charges_of_unlike_sites_e": {"Y1": 0.7, "Y2": 1.28, "Y3": 1.04, "Y4": 1.16}, "mean_basin_volumes_Å3": {"Y": 22.3, "Pt": 43.8, "Zn": 37.3}}, "ground_state": {"method": "r²SCAN", "program": "our DFT code", "energy_above_hull_meV_per_atom": 67, "magnetic_order": "ferromagnetic"}, "notes_on_the_results": {"notes": ["The remaining notes are on the crystal's structure and ground state.", "DFT often gives a metal weak moments that the real one lacks, so this one's may not be real."]}, "run_times": {"this_property": ["Our DFT code, r²SCAN single point with Bader charges (11 atoms, 320 k-points, spin-polarised): 98 s on 16 vCPUs (AMD EPYC)."]}}